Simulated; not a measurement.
{"fragment": "AlH(CH3)2", "formula": "AlC2H7", "covered_by": "Cl*, 7 in the cell, or 7.5 a nm²", "face": "NiAl(110)", "about": "Part of a network of reactions for the thermal atomic layer deposition of NiAl on itself. The slab was cut from the crystal at rev-vdW-DF2's lattice (a = 2.881 Å), and is 6.2 Å thick, with its lowest 50% of atoms held and Al and Ni outermost. In rev-vdW-DF2 it had the lowest surface energy of 8 endings of 5 low-index faces that aren't polar, each in its smallest cell, at chemical potentials midway between those of the film's equilibria with its two neighbouring solids. In rev-vdW-DF2's tests of this slab with Cl, CO and an adatom, a finer k-mesh than the energies' moved an energy of adsorption by up to 0.02 eV (1.2%), a wider cell (where the site was the same) by 0.01 eV (1.1%), and more held layers by 0.04 eV (2.9%), where the percentages are of those energies' mean size.", "method": "Plane-wave PAW DFT in our DFT code. rev-vdW-DF2 made the structures and vibrations, from starts that learned potentials proposed, and r²SCAN+rVV10, optB88-vdW and RPBE are single points on those structures. optB88-vdW is close kin to rev-vdW-DF2, so their agreement shows little. RPBE has no dispersion, so it binds large fragments too weakly, to the slab and to each other. A star marks what is adsorbed. Energies are electronic, with no zero-point energy unless they say so. PET-MAD ran with D3 dispersion. The slab is Al32Ni32, with its lowest 32 atoms held, in a cell of 0.94 nm² by 25 Å, with a dipole correction. Its k-mesh is 2×2 shifted for structures and 3×3 for energies, which are extrapolated from a Gaussian smearing of 0.2 eV. Each energy had a search for lower electronic states. rev-vdW-DF2's also tested for a magnet, and the other methods have spin only where it found one. In a bond or a structure the slab's atoms are marked (s) and the layer's (l), and z is from the slab's highest atom under the layer alone. Atoms count as bonded within 1.22 times the sum of their covalent radii plus 0.1 Å, and hollows of different stacking aren't told apart. Wavenumbers are with the slab held still, so by the reduced mass the stretch of a bond to one of its atoms is too low, by up to about half where that atom is much the lighter. The layer is held still too, so the stretch of a heavy atom's bond to one of its light atoms can be several times too low. The layer's copies are spectators, and whatever the equation names is added to them. Every structure has that same count, which stay whole on the slab but are arranged anew, and its energy is taken against the layer alone, as its own search arranged it, which needn't be the lowest way. What is added can squeeze the spectators into the rest of a small cell, which can cost more than on a wide face at this coverage. Only a metal atom that is added, bare or in a complex, may bond to spectators, and not if one of its ligands is their like. Any other bond to one counts as another species, and so as another step. Whether such a layer would form, or last at a process's temperature, isn't tested here.", "the_layer_alone_in_rev-vdW-DF2": {"copies_by_their_bonds": {"Cl to 2 Al and 1 Ni": 7}}, "known_errors": ["Against 9 binding energies of H, O and small molecules on Ru, Rh and Ir, derived from measurements, the mean absolute error was 0.33 eV (29% of the mean size) in rev-vdW-DF2, 0.49 (43%) in r²SCAN+rVV10, 0.33 (29%) in optB88-vdW and 0.29 (25%) in RPBE. In rev-vdW-DF2, all of them were too strong. RPBE's error is mostly that of NH₃ and two alkanes, which it binds too weakly or not at all. In rev-vdW-DF2, 7 differences between them of over 0.2 eV (0.61 on average) were 25% off, and 100% had the right sign. So rev-vdW-DF2 missed our pass mark (0.2 eV and 25%, with differences under 50% off and 85% right in sign). Trends between faces are barely tested. No measured case had a halogen, a precursor or a large ligand, or was on Mo or a compound.", "In all 26 whole reactions that were checked against tabulated enthalpies (of metal halides, carbonyls and RuO₄), all four methods put the way from the gaseous precursor to the film too far uphill, by a mean 1.6 to 1.9 eV a molecule (47% to 57% of the mean size). Their spread doesn't show this error, and how it's shared among the steps is unknown.", "That check is of clean faces. Among spectators only two values were checked, water's binding among O on Ru and CO's barrier to burning among O on Rh (with 0.44 of a layer, against the measured 0.5), and the mean absolute error was 0.18 eV (20% of the mean size) in rev-vdW-DF2, 0.33 (37%) in r²SCAN+rVV10, 0.18 (21%) in optB88-vdW and 0.27 (30%) in RPBE. These are too few for a pass.", "A lower arrangement may exist. A fragment that is no step's reactant has seldom had such a start.", "Of 161 random states and tops on covered faces, a search twice as long from another seed found one lower by over 0.1 eV for 29 (18%), by 1.12 eV at most, and only a higher one for 25. It found one for 1 of the 2 that had none.", "In 14 random cases with no spin in the narrower cells, VASP's r²SCAN+rVV10 gave the saddles' heights over their two ends within 0.008 eV of this program's on average (1.0% of their mean size), and 0.04 eV at worst."], "search": "The learned potential PET-MAD relaxed 56 starts, and then 32 changes to the lowest. The starts brought the free molecule down onto the layer or into a hole in it, or took its poses from the clean face, so a lower form may lie behind a barrier. Some were set aside, as it broke up (4 starts). Another learned potential relaxed the lowest again. DFT relaxed 6 of the proposed structures.", "reaction": "AlH(CH3)2(g) → AlH(CH3)2*", "its_energy_eV": {"covered": {"rev-vdW-DF2": -1.65, "r²SCAN+rVV10": -1.99, "optB88-vdW": -1.65, "RPBE": -0.47, "range": "1.52 eV, 106% of their mean size (0.34 eV without RPBE)", "signs": "agree"}, "clean": {"rev-vdW-DF2": -1.78, "r²SCAN+rVV10": -2.09, "optB88-vdW": -1.72, "RPBE": -1.06}}, "rise_from_the_clean_face_eV": {"rev-vdW-DF2": 0.14, "r²SCAN+rVV10": 0.1, "optB88-vdW": 0.07, "RPBE": 0.6, "range": "0.53 eV, 233% of their mean size (0.07 eV without RPBE)", "signs": "agree"}, "entrance": "PET-MAD pressed the molecule through the layer onto the slab and lifted it off in several ways, and DFT relaxed only the highest point of the lowest one or two, with the height of its centre held and springs that keep its bonds from stretching far, which can raise it. A point whose layer then moved by over 0.8 Å is passed over, so the easiest way in may be lower. It lay 3.3 Å from the slab, and at -0.40 eV against the free molecule in rev-vdW-DF2. So no clear barrier over the gas was seen, but the potential may hide one further in.", "in_rev-vdW-DF2": {"bonded": "Al to 2 Al and 1 Ni; C to 1 Al; H to 1 Ni; Al to a spectator's Cl", "bonded_on_the_clean_face": "Al to 2 Al and 2 Ni; H to 1 Ni", "bonds_to_the_slab_Å": {"Al1–Ni(s)": [2.53], "Al1–Al(s)": [2.81, 3.15], "C6–Al(s)": [2.42], "H10–Ni(s)": [1.53]}, "own_bonds_Å": {"Al1–C2": 1.95, "Al1–C6": 2.04, "Al1–H10": 1.9}, "bader_charge_e": 0.3, "bader_charges_e": {"Al1": 2.24, "C2": -0.71, "C6": -0.87}, "work_function_eV": {"the_layer_alone": 5.04, "with_it": 4.89}, "wavenumbers_cm-1": "81 117 132 145 175 208 212 234 246 315 504 529 621 648 660 690 825 1180 1196 1369 1372 1398 1404 1754 2902 2929 2957 3005 3015 3016", "to_the_nearest_spectators_Å": ["Al1–Cl(l) 2.30", "H7–Cl(l) 2.63", "H7–Cl(l) 2.80"], "structure_Å": "Al1 0.00 0.00 2.28; C2 0.96 -0.77 3.80; H3 0.93 -1.87 3.79; H4 0.51 -0.43 4.74; H5 2.02 -0.47 3.81; C6 -1.98 -0.43 2.52; H7 -2.95 -0.24 2.04; H8 -1.98 -1.48 2.86; H9 -2.04 0.24 3.41; H10 1.49 -0.33 1.15; Al(s) -0.09 2.25 0.08; Al(s) -1.78 -0.19 0.12; Ni(s) 0.70 -0.14 -0.14; Cl(l) 0.02 2.29 2.48; Cl(l) -5.54 -0.54 1.71; Cl(l) -3.37 2.52 1.84"}, "run_times": ["a search for a fragment's layers with the learned potential PET-MAD (80 atoms): 1,263 s on 16 vCPUs (AMD EPYC).", "anneals by molecular dynamics, and relaxations with a learned potential, and not DFT (71 atoms): 109 s on one shared H100.", "relaxations with a learned potential, and not DFT, 2 runs (71 to 81 atoms): 2 s each on one shared H100.", "rev-vdW-DF2 relaxation of a slab in our DFT code, 11 runs (71 to 81 atoms): 41 to 235 s each on 16 vCPUs (AMD EPYC, Intel Xeon).", "rev-vdW-DF2 single point on a slab in our DFT code, with a search for lower electronic states, 6 runs (71 to 81 atoms): 23 to 396 s each on 16 vCPUs (AMD EPYC, Intel Xeon).", "a search for a fragment's poses with the learned potential PET-MAD (74 atoms): 594 s on 16 vCPUs (AMD EPYC).", "a search for a fragment's poses among spectators with the learned potential PET-MAD (81 atoms): 721 s on 16 vCPUs (Intel Xeon).", "r²SCAN+rVV10 single point on a slab in our DFT code, with a search for lower electronic states, 3 runs (71 to 81 atoms): 113 to 231 s each on 16 vCPUs (AMD EPYC, Intel Xeon).", "optB88-vdW single point on a slab in our DFT code, with a search for lower electronic states, 3 runs (71 to 81 atoms): 48 to 141 s each on 16 vCPUs (AMD EPYC, Intel Xeon).", "RPBE single point on a slab in our DFT code, with a search for lower electronic states, 3 runs (71 to 81 atoms): 24 to 96 s each on 16 vCPUs (AMD EPYC, Intel Xeon).", "rev-vdW-DF2 force constants of an adsorbate by finite differences in our DFT code, 2 runs (81 atoms): 291 to 609 s each on 16 vCPUs (AMD EPYC, Intel Xeon).", "rev-vdW-DF2 relaxation with a molecule's height held in our DFT code, with the learned potential PET-MAD choosing the steps, 2 runs (81 atoms): 77 to 208 s each on 16 vCPUs (Intel Xeon)."]}